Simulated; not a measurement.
{"formula": "Na3PS4", "space_group": "I-43m", "property": "lattice thermal conductivity", "of": {"temperature_K": 300}, "method": {"name": "harmonic phonons by finite displacements in r²SCAN", "program": "Our DFT code for the forces and phonopy 4.13 for the interpolation, with our own scripts for the force constants and sums", "known_error": "In our tests of r²SCAN, 11 of 136 crystals with a measured structure had an imaginary mode, and in 7 crystals whose lowest mode was at 20i to 73i cm⁻¹, VASP's lay within 9 cm⁻¹ of it."}, "notes": ["The remaining notes are on the crystal's structure and ground state.", "The gap in r²SCAN is typically 20 to 30% too narrow, by our tests."], "caution": "Some of these results are doubtful; see the notes after them.", "structure": {"cell": {"a": 6.977}, "sites": [["Na", "6b", 0, 0.5, 0.5], ["P", "2a", 0, 0, 0], ["S", "8c", 0.1705, 0.1705, 0.1705]], "relaxed_in": "r²SCAN", "starting_structure": "a calculated one from the Open Quantum Materials Database"}, "values": {"conductivity_W_per_m_K": null}, "ground_state": {"method": "r²SCAN", "program": "our DFT code", "energy_above_hull_meV_per_atom": 6, "magnetic_order": "none"}, "notes_on_the_results": {"notes": ["No conductivity was calculated, since the Boltzmann equation needs every phonon to be real.", "There are imaginary modes at 4 of the 8 wavevectors that were calculated. The lowest calculated mode is 54i cm⁻¹ at H. It has 73% of its kinetic energy on Na and 27% on S. Na moves furthest. So the crystal would distort at 0 K, unless zero-point motion prevents it. Heat can make such a structure stable, which harmonic phonons can't show.", "The remaining notes are on the crystal's structure and ground state.", "The crystal lies 6 meV per atom above another structure of this formula, a measured one (COD 7229732) in space group P-42_1c."]}, "run_times": {"this_property": ["Our DFT code, r²SCAN single point, 5 runs (8 atoms, 128 k-points): 5 to 9 s each on 4 vCPUs (AMD EPYC), summing to 41 s.", "Our DFT code, r²SCAN single point, 45 runs: from 5 s (16 atoms, 64 k-points) to 30 s (32 atoms, 32 k-points) on 16 vCPUs, summing to 10 min.", "Our DFT code, r²SCAN DFPT permittivity and Born charges with their ground state (8 atoms, 5×5×5 k-mesh, further k-points of its own for the field's response): 8 s on 4 vCPUs (AMD EPYC).", "phonopy, phonon spectrum and thermal properties from given force constants (8 atoms): 2 s on 4 vCPUs (Intel Xeon).", "phonopy, phonon density of states from given force constants (8 atoms): 2 s on 4 vCPUs (Intel Xeon).", "Together these used 2.8 vCPU-hours."]}}